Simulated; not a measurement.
{"material": "amorphous Ga₂Hf₂O₇ on Si₃Ge", "family": "amorphous insulators on silicon, germanium and other cubic channels", "design": {"channel": "Si3Ge", "host": "Hf", "guest": "Ga", "share": 0.5, "nitrogen": 0}, "what": "one cell of amorphous Ga₂Hf₂O₇", "formula": "Ga20Hf20O70", "method": "Quenched from the melt with the learned potential PET-MAD, which also gave the vibrations, and relaxed with its cell in r²SCAN (our DFT code). The gap with vibrations is from one snapshot, so its difference from the gap at rest is noisy. A gap is at Γ. It passes over one filled level for every 20 anions, and up to as many empty ones that are spread over fewer than ten atoms. The optical permittivity is from r²SCAN in VASP.", "check_against_measurements": {"summary": "This method failed its check, against internal photoemission from one group on 12 channels and photoemission from seven groups on silicon. Between channels, a change in the insulator's conduction edge over the channel's valence edge was 0.68 eV off (root mean square), where 0.5 was allowed and predicting no change gives 0.70. A change of insulator was 0.69 eV off for electrons, against 0.64, and 0.87 for holes, against 0.92. Without silica, both were about twice as far off as predicting no change. Against internal photoemission, the conduction edges of insulators other than silica lay 0.5 eV too low on silicon, on average, and 0.5 eV too high on germanium. Barriers for holes were 0.7 eV too high on average, and Al₂O₃'s and HfO₂'s on silicon 0.9 to 2.3 eV too high. Nine of the alloy channels weren't compared, SiGe among them. The channel's gap, which the barrier for electrons subtracts, is unchecked, as are the density, the permittivity and the bonds.", "properties": {}}, "caveats": ["By our own rule, a cell is partly crystallised if its cations' strongest Bragg peak is over half a perfect crystal's. Glassy ones have 0.15 to 0.4 of it, and some lie between.", "The hybrid's gaps of these glasses can miss those of real films by about 2 eV either way. Silica's is 9.9 eV against a measured 8.9 (Afanas'ev and Stesmans, 2000)."], "quench_ps": 14.1, "partly_crystallised": false, "density_g_cm3": 7.184, "optical_permittivity_zz": 3.744, "gap_ev": {"r2scan": 3.813, "hse06": 4.907, "dielectric_dependent_pbe0": 5.817, "dielectric_dependent_pbe0_with_vibrations": 5.587}, "cations": {"Ga": {"anions_around": 4.25, "median_bond_angstrom": 1.86}, "Hf": {"anions_around": 6.25, "median_bond_angstrom": 2.106}}, "largest_force_left_ev_angstrom": 0.046, "structure_from_learned_potential": {"lattice_angstrom": [[11.254, 0.0, 0.0], [0.0, 11.254, 0.0], [0.0, 0.0, 11.254]], "sites_fractional": [["O", 0.6497, 0.9341, 0.2036], ["O", 0.36, 0.1907, 0.6623], ["O", 0.5367, 0.109, 0.4802], ["O", 0.0404, 0.6823, 0.365], ["O", 0.4861, 0.9301, 0.6892], ["Ga", 0.5668, 0.6425, 0.7158], ["O", 0.7093, 0.1781, 0.3031], ["O", 0.3159, 0.4102, 0.2594], ["O", 0.2352, 0.9027, 0.2797], ["Hf", 0.2708, 0.5002, 0.1102], ["O", 0.5766, 0.9117, 0.9646], ["Ga", 0.0329, 0.3158, 0.1566], ["O", 0.899, 0.6176, 0.03], ["O", 0.2478, 0.6377, 0.2235], ["Ga", 0.7022, 0.4292, 0.5855], ["O", 0.7557, 0.698, 0.4199], ["Ga", 0.1966, 0.646, 0.379], ["Hf", 0.7472, 0.3578, 0.2986], ["Ga", 0.0359, 0.3165, 0.8745], ["Hf", 0.3302, 0.829, 0.6988], ["Ga", 0.7747, 0.5531, 0.1147], ["O", 0.4779, 0.2246, 0.2444], ["O", 0.6114, 0.1419, 0.0566], ["Ga", 0.9055, 0.9847, 0.8746], ["O", 0.4077, 0.5743, 0.0155], ["O", 0.5197, 0.8996, 0.3763], ["O", 0.4197, 0.0335, 0.1814], ["O", 0.4131, 0.7782, 0.8546], ["O", 0.571, 0.5701, 0.8623], ["O", 0.902, 0.662, 0.5878], ["O", 0.0481, 0.1211, 0.547], ["Ga", 0.4489, 0.4617, 0.8949], ["O", 0.6332, 0.0886, 0.7274], ["O", 0.8102, 0.4125, 0.461], ["O", 0.7998, 0.1104, 0.8826], ["O", 0.3745, 0.4368, 0.7563], ["Hf", 0.7568, 0.2273, 0.7452], ["Hf", 0.9006, 0.0119, 0.5491], ["Hf", 0.9106, 0.5695, 0.4229], ["O", 0.9967, 0.7321, 0.8467], ["Hf", 0.4364, 0.1946, 0.0691], ["O", 0.1111, 0.4386, 0.0933], ["O", 0.8431, 0.7962, 0.2302], ["O", 0.4323, 0.6883, 0.6318], ["O", 0.5954, 0.5473, 0.5813], ["Hf", 0.2073, 0.0678, 0.9116], ["O", 0.232, 0.9921, 0.7472], ["Ga", 0.2704, 0.3207, 0.7303], ["Hf", 0.2068, 0.3499, 0.42], ["O", 0.6966, 0.316, 0.8826], ["O", 0.0493, 0.8171, 0.1396], ["O", 0.046, 0.0298, 0.9325], ["O", 0.596, 0.4321, 0.348], ["Hf", 0.2243, 0.0917, 0.5841], ["Ga", 0.0399, 0.5967, 0.9265], ["O", 0.9581, 0.2364, 0.7543], ["Hf", 0.5163, 0.7097, 0.982], ["Hf", 0.6485, 0.7651, 0.286], ["Ga", 0.4582, 0.3633, 0.3189], ["O", 0.6864, 0.7467, 0.7162], ["O", 0.1796, 0.6436, 0.0051], ["O", 0.0357, 0.4273, 0.4527], ["Hf", 0.0126, 0.7726, 0.6804], ["Hf", 0.7699, 0.2386, 0.0203], ["O", 0.9066, 0.2731, 0.2512], ["Hf", 0.2189, 0.7795, 0.1108], ["O", 0.9536, 0.2805, 0.0127], ["O", 0.399, 0.3556, 0.0118], ["O", 0.1667, 0.3044, 0.5985], ["Hf", 0.9641, 0.2999, 0.5861], ["Ga", 0.7084, 0.9812, 0.0568], ["O", 0.7331, 0.921, 0.55], ["O", 0.0619, 0.4684, 0.8345], ["Ga", 0.4216, 0.9384, 0.0475], ["O", 0.8215, 0.8808, 0.9764], ["O", 0.3039, 0.9418, 0.5353], ["O", 0.2514, 0.1538, 0.0826], ["Ga", 0.5954, 0.9981, 0.5886], ["Ga", 0.4832, 0.2423, 0.5669], ["Hf", 0.211, 0.0928, 0.2493], ["Ga", 0.9021, 0.7776, 0.0738], ["Ga", 0.535, 0.0051, 0.8278], ["Ga", 0.7539, 0.7545, 0.5734], ["O", 0.864, 0.9934, 0.371], ["O", 0.9269, 0.9343, 0.7167], ["O", 0.4162, 0.0763, 0.9232], ["O", 0.1804, 0.7437, 0.6691], ["Ga", 0.8763, 0.1102, 0.2591], ["O", 0.7265, 0.3939, 0.1158], ["O", 0.6562, 0.6724, 0.1194], ["Hf", 0.437, 0.5868, 0.482], ["O", 0.8303, 0.3933, 0.6796], ["O", 0.8306, 0.0822, 0.1071], ["O", 0.0436, 0.0372, 0.2514], ["O", 0.8289, 0.1779, 0.5695], ["Ga", 0.3568, 0.8759, 0.3924], ["O", 0.4045, 0.3575, 0.4771], ["O", 0.6162, 0.3005, 0.6346], ["O", 0.0078, 0.8728, 0.5006], ["O", 0.2599, 0.5194, 0.4588], ["Hf", 0.9892, 0.8678, 0.3152], ["O", 0.3194, 0.7282, 0.4429], ["O", 0.2661, 0.1552, 0.4147], ["Hf", 0.565, 0.0669, 0.2981], ["O", 0.5223, 0.6594, 0.3509], ["O", 0.2603, 0.9205, 0.0075], ["O", 0.8405, 0.5247, 0.265], ["O", 0.1882, 0.2436, 0.8502], ["O", 0.4192, 0.7867, 0.1127], ["O", 0.1361, 0.2616, 0.2735]]}, "structure_after_r2scan": {"lattice_angstrom": [[11.035, 0.312, 0.046], [0.312, 11.413, -0.133], [0.046, -0.133, 11.177]], "sites_fractional": [["O", 0.6531, 0.9412, 0.2043], ["O", 0.3609, 0.182, 0.6691], ["O", 0.542, 0.1053, 0.4844], ["O", 0.0405, 0.6785, 0.3593], ["O", 0.4852, 0.935, 0.6975], ["Ga", 0.5529, 0.6602, 0.722], ["O", 0.7004, 0.1929, 0.3045], ["O", 0.3088, 0.404, 0.2485], ["O", 0.2277, 0.9003, 0.2773], ["Hf", 0.2804, 0.4867, 0.0926], ["O", 0.5764, 0.9156, 0.9646], ["Ga", 0.0339, 0.3168, 0.1569], ["O", 0.9095, 0.6161, 0.0301], ["O", 0.2518, 0.6308, 0.2063], ["Ga", 0.6944, 0.4346, 0.5908], ["O", 0.7605, 0.7045, 0.4227], ["Ga", 0.202, 0.638, 0.3633], ["Hf", 0.7408, 0.3683, 0.3054], ["Ga", 0.032, 0.3202, 0.8818], ["Hf", 0.3319, 0.834, 0.6991], ["Ga", 0.7864, 0.5523, 0.1156], ["O", 0.4673, 0.2191, 0.2472], ["O", 0.6031, 0.1406, 0.058], ["Ga", 0.9038, 0.9946, 0.878], ["O", 0.4398, 0.5518, 0.025], ["O", 0.5205, 0.9005, 0.3743], ["O", 0.4116, 0.0291, 0.1856], ["O", 0.4331, 0.7543, 0.8403], ["O", 0.5874, 0.5604, 0.8503], ["O", 0.9093, 0.6676, 0.592], ["O", 0.0441, 0.1248, 0.5483], ["Ga", 0.5005, 0.4263, 0.89], ["O", 0.628, 0.0957, 0.7285], ["O", 0.8087, 0.4183, 0.4664], ["O", 0.7937, 0.1249, 0.8847], ["O", 0.3891, 0.4177, 0.7682], ["Hf", 0.7454, 0.2354, 0.7473], ["Hf", 0.899, 0.0151, 0.5495], ["Hf", 0.9149, 0.5741, 0.4266], ["O", 0.9991, 0.7339, 0.8492], ["Hf", 0.4213, 0.1916, 0.0714], ["O", 0.1175, 0.4233, 0.0786], ["O", 0.8492, 0.7991, 0.2281], ["O", 0.4379, 0.7112, 0.6066], ["O", 0.5929, 0.5593, 0.5829], ["Hf", 0.2036, 0.0674, 0.9141], ["O", 0.2244, 0.9938, 0.746], ["Ga", 0.2731, 0.3181, 0.7418], ["Hf", 0.2064, 0.3507, 0.4251], ["O", 0.6495, 0.3186, 0.8922], ["O", 0.0543, 0.8159, 0.1314], ["O", 0.0405, 0.0373, 0.9429], ["O", 0.576, 0.4393, 0.3635], ["Hf", 0.2246, 0.0926, 0.5869], ["Ga", 0.0452, 0.5932, 0.9166], ["O", 0.9534, 0.2402, 0.761], ["Hf", 0.5287, 0.686, 0.983], ["Hf", 0.6575, 0.7746, 0.2849], ["Ga", 0.4488, 0.3585, 0.3218], ["O", 0.6823, 0.7506, 0.7218], ["O", 0.1931, 0.631, 0.9874], ["O", 0.0371, 0.4331, 0.4637], ["Hf", 0.0157, 0.7781, 0.6828], ["Hf", 0.7563, 0.2422, 0.0289], ["O", 0.901, 0.2772, 0.2503], ["Hf", 0.2256, 0.7686, 0.0945], ["O", 0.9388, 0.2913, 0.0153], ["O", 0.3972, 0.3469, 0.006], ["O", 0.1658, 0.3012, 0.6052], ["Hf", 0.9626, 0.2996, 0.5953], ["Ga", 0.7044, 0.9878, 0.0571], ["O", 0.7381, 0.92, 0.556], ["O", 0.0608, 0.4627, 0.8243], ["Ga", 0.4244, 0.9314, 0.0502], ["O", 0.8247, 0.89, 0.9757], ["O", 0.3047, 0.9367, 0.5365], ["O", 0.2376, 0.1525, 0.0854], ["Ga", 0.5933, 0.9952, 0.5942], ["Ga", 0.481, 0.2369, 0.5745], ["Hf", 0.2085, 0.0873, 0.2522], ["Ga", 0.9051, 0.7779, 0.0669], ["Ga", 0.536, 0.0125, 0.8327], ["Ga", 0.7532, 0.7558, 0.5806], ["O", 0.86, 0.9996, 0.3714], ["O", 0.9309, 0.9425, 0.7199], ["O", 0.4077, 0.0793, 0.9245], ["O", 0.1866, 0.7457, 0.6721], ["Ga", 0.8735, 0.1168, 0.2616], ["O", 0.7179, 0.4036, 0.1206], ["O", 0.6701, 0.679, 0.1139], ["Hf", 0.4518, 0.5966, 0.4638], ["O", 0.8177, 0.3948, 0.6916], ["O", 0.8239, 0.0912, 0.1085], ["O", 0.0379, 0.0397, 0.2499], ["O", 0.8224, 0.1818, 0.5789], ["Ga", 0.3553, 0.8732, 0.3887], ["O", 0.3918, 0.3313, 0.4746], ["O", 0.6079, 0.3094, 0.6354], ["O", 0.0123, 0.875, 0.4982], ["O", 0.2727, 0.5174, 0.4487], ["Hf", 0.9955, 0.8704, 0.3116], ["O", 0.3201, 0.7255, 0.421], ["O", 0.2643, 0.1405, 0.4164], ["Hf", 0.5622, 0.0703, 0.3022], ["O", 0.5373, 0.6661, 0.3352], ["O", 0.265, 0.913, 0.9957], ["O", 0.8421, 0.5227, 0.2686], ["O", 0.1854, 0.2401, 0.855], ["O", 0.4217, 0.7794, 0.105], ["O", 0.1329, 0.2623, 0.2811]]}, "run_times": ["r²SCAN and HSE06 on the channel's crystal in our DFT code (8 atoms): 120 s on 16 vCPUs (Intel Xeon).", "melt, quench and vibrations of the glass with PET-MAD, 6 runs (110 atoms): 1,076 to 1,685 s each on 4 vCPUs (Intel Xeon).", "r²SCAN relaxation of the glass in our DFT code, 6 runs (110 atoms): 216 to 539 s each on 16 vCPUs (AMD EPYC).", "levels of the glass in our DFT code, once with HSE06 and twice with dielectric-dependent PBE0, 6 runs (110 atoms): 463 to 854 s each on 16 vCPUs (AMD EPYC, Intel Xeon).", "melt and quench of the insulator on the channel with PET-MAD, 10 runs (225 atoms): 905 to 1,624 s each on 16 vCPUs (AMD EPYC, Intel Xeon).", "r²SCAN relaxation of the stack in our DFT code, 10 runs (225 atoms): 192 to 429 s each on 16 vCPUs (AMD EPYC, Intel Xeon)."]}